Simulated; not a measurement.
{"formula": "Ba2Sn2Sb3", "space_group": "C2/m", "property": "Mössbauer parameters", "of": {"nucleus": "121Sb"}, "method": {"name": "r²SCAN+rVV10", "program": "dft", "known_error": "In our tests its isomer shifts missed 16 measured ones by 0.5 mm/s on average, and its quadrupole couplings missed 83 measured ones of various elements, three of them Sb's, by 10% in the median."}, "notes": ["The parameters are for atoms at rest. Velocities are for the γ ray of 37.13 keV. The coupling is eQVzz, for the ground level's tabulated quadrupole moment Q of −543 mb (Stone, IAEA, INDC(NDS)-0833, 2021). A site's number counts its element's sites in the structure's order.", "The isomer shift is against InSb, from the density at the nucleus by a straight line that is fitted to the measured shifts of 16 sites. In our tests that line put InSb itself at +0.47 mm/s, and not at zero. How well it ranks similar crystals hasn't been tested.", "Spin–orbit coupling is left out, which can move the gradients at and beside Sn and Sb. In our tests it moved some heavy elements' by next to nothing, and Bi's in Bi₂Se₃ by over half."], "caution": "The crystal's structure or ground state is in some doubt; see the notes after the results.", "values": {"sites": {"Sb1": {"isomer_shift_mm_per_s": -0.2, "quadrupole_coupling_mm_per_s": 7.32, "Vzz_1e21_V_per_m2": -16.7, "asymmetry": 0.7, "Vzz_axis": "at 83° to its shortest bond (to Sn)"}, "Sb2": {"isomer_shift_mm_per_s": -0.86, "quadrupole_coupling_mm_per_s": -7.36, "Vzz_1e21_V_per_m2": 16.8, "asymmetry": 0.51, "Vzz_axis": "along b"}, "Sb3": {"isomer_shift_mm_per_s": -0.87, "quadrupole_coupling_mm_per_s": -15.15, "Vzz_1e21_V_per_m2": 34.5, "asymmetry": 0.68, "Vzz_axis": "at 33° to its shortest bond (to Sn)"}}, "mean_isomer_shift_mm_per_s": -0.64}, "structure": {"cell": {"a": 16.703, "b": 5.176, "c": 13.815, "beta": 123.52}, "sites": [["Ba", "4i", 0.0893, 0, 0.3516], ["Ba", "4i", 0.1461, 0, 0.0562], ["Sn", "4i", 0.259, 0, 0.6879], ["Sn", "4i", 0.4168, 0, 0.2953], ["Sb", "4i", 0.1744, 0, 0.8254], ["Sb", "4i", 0.3292, 0, 0.4279], ["Sb", "4i", 0.4672, 0, 0.8708]], "relaxed_in": "r²SCAN+rVV10", "starting_structure": "a calculated one from the Alexandria database"}, "ground_state": {"method": "r²SCAN+rVV10", "program": "dft", "energy_above_hull_meV_per_atom": 55, "magnetic_order": "none"}, "notes_on_the_results": {"notes": ["By Löwdin's projections, Sb1's valence shell holds 1.58 s and 3.57 p electrons, of which the p orbital along the axis of Vzz holds 1.33 electrons, and the two across it 1.12 each on average; Sb2's valence shell holds 1.62 s and 3.52 p electrons, of which the p orbital along the axis of Vzz holds 1.05 electrons, and the two across it 1.24 each on average; Sb3's valence shell holds 1.64 s and 3.58 p electrons, of which the p orbital along the axis of Vzz holds 0.95 electrons, and the two across it 1.32 each on average. These counts move charge from anions to cations, so they compare only between sites with like neighbours, and to about 0.03 electron. In our tests such counts followed large changes of a gradient, but not always those of about 10%. In a few test crystals an s electron was worth about −19 mm/s of shift, and a p electron +1.", "The remaining notes are on the crystal's structure and ground state.", "Started from a learned potential's guess instead, DFT relaxes the crystal into another form, with space group C2/m and 35.78 Å³ per atom, which is 6 meV per atom lower.", "Another structure of this formula, one from Alexandria in space group C2/m too, with much the same sites, lies 5 meV per atom below the crystal."]}, "run_times": {"this_property": ["r²SCAN+rVV10 single point with electric field gradients, 2 runs (14 atoms): 22 s (180 k-points) and 28 s (384 k-points) on 16 vCPUs (AMD EPYC).", "r²SCAN+rVV10 single point (14 atoms, 180 k-points): 35 s on 16 vCPUs (AMD EPYC).", "Together these used 23 vCPU-minutes."]}}